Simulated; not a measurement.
{"formula": "Mg2Ge2As3P", "space_group": "C2", "property": "Seebeck coefficient against doping and temperature", "of": {"carriers": "electrons"}, "method": {"name": "Boltzmann equation at a constant relaxation time, on HSE06's bands with spin–orbit coupling, as our own script fitted them to its levels and r²SCAN's", "program": "The DFT code and BoltzTraP2 26.3.1"}, "notes": ["BoltzTraP2 interpolated the bands from 544 k-points that symmetry leaves distinct, and misses further points near the edges by about 2 meV.", "Each mass is that of one parabolic band with as many electrons and the same conductivity or Seebeck coefficient.", "The values without an axis are for grains of all orientations side by side. In so low a symmetry the axes are the conductivity's principal ones, which are found anew at each doping and temperature.", "While one sign of carrier conducts, the coefficient depends on how the relaxation time changes with energy, and not on its length. The second set of values has scattering in proportion to the density of states, which in doped crystals missed measurements by more, nearly always falling short, and sometimes had the wrong sign.", "Doping only moves the Fermi level in the static crystal's bands, which is crude at 10²¹ per cm³. Phonon drag and polarons are left out, and whether the crystal can be so doped or so heated isn't calculated.", "The remaining notes are on the crystal's structure and ground state.", "The gap in r²SCAN is typically 20 to 30% too narrow, by our tests."], "caution": "Some of these results are doubtful; see the notes after them.", "values": {"net_doping_per_cm3": [1e+18, 1e+19, 1e+20, 1e+21], "seebeck_coefficient_microvolt_per_K": {"300 K": [-292, -184, -145, -61], "600 K": [-570, -387, -241, -110], "900 K": [-688, -492, -307, -145]}, "seebeck_coefficient_with_scattering_by_density_of_states_microvolt_per_K": {"300 K": [-188, -34, 37, -16], "600 K": [-350, -162, -19, -22], "900 K": [-463, -268, -94, -26]}, "seebeck_coefficient_by_axis_microvolt_per_K": {"best conducting": {"300 K": [-287, -181, -144, -61], "600 K": [-567, -384, -241, -109], "900 K": [-688, -492, -307, -145]}, "second": {"300 K": [-298, -192, -144, -58], "600 K": [-574, -390, -238, -107], "900 K": [-683, -487, -303, -150]}, "third": {"300 K": [-293, -180, -146, -64], "600 K": [-569, -386, -246, -113], "900 K": [-692, -496, -312, -140]}}, "conductivity_over_relaxation_time_1e18_per_ohm_m_s": {"300 K": [0.16, 1.2, 8.0, 59], "600 K": [0.086, 0.82, 7.0, 54], "900 K": [0.063, 0.62, 5.9, 48]}, "conductivity_over_relaxation_time_by_axis_1e18_per_ohm_m_s": {"best conducting": {"300 K": [0.17, 1.3, 8.5, 61], "600 K": [0.088, 0.85, 7.3, 56], "900 K": [0.064, 0.64, 6.1, 49]}, "second": {"300 K": [0.15, 1.2, 8.4, 60], "600 K": [0.087, 0.84, 7.2, 54], "900 K": [0.063, 0.63, 5.9, 48]}, "third": {"300 K": [0.15, 1.2, 7.2, 57], "600 K": [0.081, 0.77, 6.5, 53], "900 K": [0.06, 0.59, 5.6, 46]}}, "undoped_seebeck_coefficient_microvolt_per_K": {"900 K": -242}, "undoped_seebeck_coefficient_with_scattering_by_density_of_states_microvolt_per_K": {"900 K": -474}, "undoped_seebeck_coefficient_by_axis_microvolt_per_K": {"best conducting": {"900 K": -107}, "second": {"900 K": -318}, "third": {"900 K": -317}}, "undoped_conductivity_over_relaxation_time_1e18_per_ohm_m_s": {"900 K": 8.3e-05}, "undoped_conductivity_over_relaxation_time_by_axis_1e18_per_ohm_m_s": {"best conducting": {"900 K": 8.9e-05}, "second": {"900 K": 8.1e-05}, "third": {"900 K": 7.9e-05}}, "undoped_carriers_of_each_sign_per_cm3": {"900 K": 780000000000000.0}, "fermi_level_above_the_conduction_band_bottom_eV": {"300 K": [-0.01, 0.07, 0.17, 0.32], "600 K": [-0.14, -0.02, 0.11, 0.3], "900 K": [-0.33, -0.15, 0.04, 0.26]}, "conductivity_mass_in_electron_masses": {"300 K": [0.18, 0.23, 0.35, 0.48], "600 K": [0.33, 0.34, 0.4, 0.52], "900 K": [0.45, 0.45, 0.48, 0.59]}, "seebeck_mass_in_electron_masses": {"300 K": [0.21, 0.39, 1.3, 2.1], "600 K": [0.91, 1.0, 1.5, 2.0], "900 K": [1.5, 1.5, 1.7, 1.9]}, "highest_power_factor_over_relaxation_time_1e10_W_per_m_K2_s": {"300 K": 23, "600 K": 66, "900 K": 100}, "doping_at_that_power_factor_per_cm3": {"300 K": 5e+20, "600 K": 7e+20, "900 K": 9e+20}, "seebeck_coefficient_at_that_power_factor_microvolt_per_K": {"300 K": -81, "600 K": -128, "900 K": -156}, "with_a_coefficient_of_at_least_100_microvolt_per_K": {"highest_power_factor_over_relaxation_time_1e10_W_per_m_K2_s": {"300 K": 22}, "doping_at_that_power_factor_per_cm3": {"300 K": 3e+20}, "seebeck_coefficient_at_that_power_factor_microvolt_per_K": {"300 K": -101}}, "gap_of_these_bands_eV": 1.77}, "structure": {"cell": {"a": 12.411, "b": 5.931, "c": 5.892, "beta": 117.86}, "sites": [["Mg", "4c", 0.1209, 0, 0.8637], ["Ge", "4c", 0.1235, 0.488, 0.3786], ["As", "2a", 0, 0.7149, 0], ["As", "4c", 0.2501, 0.7412, 0.727], ["P", "2b", 0, 0.2741, 0.5]], "relaxed_in": "r²SCAN", "starting_structure": "a calculated one from the Open Quantum Materials Database"}, "ground_state": {"method": "r²SCAN", "program": "dft", "energy_above_hull_meV_per_atom": 12, "magnetic_order": "none"}, "notes_on_the_results": {"notes": ["The bands are r²SCAN's, corrected by a fit to HSE06's own levels at 54 k-points. Near the edges the fit misses a point that is left out of it by about 3 meV, on average.", "The bands have a gap of 1.77 eV, against a gap of 1.43 eV in r²SCAN with spin–orbit coupling.", "Within 0.3 eV of their bottom, the conduction bands have minima at Γ (one valley), at a point near k = (0.86, 0, 0.14) (2 valleys, 0.12 eV higher), at the zone-boundary point k = (0.5, 0.5, −0.5) (2 valleys, 0.13 eV higher), at Γ (one valley, 0.14 eV higher) and further off at other points. Here k is in the reciprocal axes of the conventional cell. Valleys with a barrier of under 15 meV between them count as one.", "The undoped values hang on the gap, and the coefficient above all on the assumption that electrons and holes have the same relaxation time. At 900 K they hold only for a perfect crystal, since a real one's defects can outnumber so few carriers. At 900 K the coefficient can be tens of μV/K off, since the sums count no state over 18 kT from the Fermi level. At 300 and 600 K the gap is too wide for the sums to give them.", "The highest power factor is sought among the dopings of 10¹⁷ to 10²¹ per cm³ that give the coefficient the carriers' own sign, and leave the Fermi level within 0.5 eV of the gap. At 300 K its coefficient is under 100 μV/K in size, so the carriers' own conduction of heat would leave a poor thermoelectric."], "on_the_method": {"known_error": "In our only tests with gaps over 1 eV in r²SCAN, on three oxides and TiCoSb, whose gaps reach 2.2 eV, it fell short of all 14 measured coefficients, typically by a third."}}, "run_times": {"this_property": ["r²SCAN+SOC single point with band energies, 9 runs (8 atoms, 60 k-points): from 12 s (bands at 7 k-points) to 45 s (bands at 130 k-points) on 16 vCPUs (AMD EPYC), summing to 4.0 min.", "Gaussian-process model of a hybrid's correction to the bands, 3 runs: 3 to 4 s each on 4 vCPUs (AMD EPYC), summing to 10 s.", "HSE06+SOC single point with band energies, 2 runs (8 atoms, 16 k-points, light settings): 3.5 min (bands at 20 k-points) and 3.6 min (bands at 27 k-points) on 16 vCPUs (AMD EPYC).", "BoltzTraP2, band interpolation and Boltzmann transport (8 atoms, 16 bands, 544 irreducible k-points): 26 s on 4 vCPUs (AMD EPYC).", "BoltzTraP2, band interpolation and search for valleys (8 atoms, 16 bands, 544 irreducible k-points): 21 s on 4 vCPUs (AMD EPYC).", "Together these used 3.1 vCPU-hours."]}}